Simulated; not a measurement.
{"formula": "YScIrPd", "space_group": "F-43m", "property": "relaxed structure and formation energy", "method": {"name": "r²SCAN", "program": "our DFT code", "known_error": "On alloys and other crystals with few anions or none in our tests, it missed measured formation enthalpies by 0.05 eV per atom and volumes by 1.5% on average. Its competing phases and elements may have used any of our builds. Put on one zero, their energies agreed within 0.13 meV per atom in nine of ten, but about one magnetic run in fifty ended in another state."}, "notes": ["A learned potential took the relaxation's first steps, and DFT finished it. No distortion of lower symmetry was looked for, except any that an order of spins or orbitals brings, so the crystal may be unstable against one.", "The values with spin–orbit coupling rest on a further run, with no atom moved. All the others leave it out. In our tests on six compounds, our DFT code and VASP differed by 0.01 eV per atom on average in the coupling's effect on the formation energy.", "The hull is built from a list of measured and predicted phases of these elements, in the same method. Most of those were relaxed by a learned potential and then loosely by DFT, which in a few left the potential's cell as it was.", "In our tests the cohesive energies of 22 transition metals missed by 0.4 eV per atom on average, and a compound carries its elements' errors in proportion.", "The states at the Fermi level are averaged over about 0.1 eV.", "Our list of phases has no other structure of this formula, so none was compared."], "values": {"formation_energy_eV_per_atom": -0.942, "energy_above_hull_meV_per_atom": 79, "cohesive_energy_eV_per_atom": 5.78, "band_gap_eV": 0.0, "states_at_fermi_level_per_eV_per_atom": 0.46, "unenhanced_sommerfeld_coefficient_mJ_per_K2_per_mol_of_atoms": 1.09, "density_g_per_cm3": 9.51, "volume_Å3_per_atom": 18.88, "magnetic_order": "none", "formation_energy_with_spin_orbit_eV_per_atom": -0.928, "band_gap_with_spin_orbit_eV": 0.0, "states_at_fermi_level_with_spin_orbit_per_eV_per_atom": 0.49, "dimensions_of_bonding": 3, "is_polar": false, "nearest_neighbours_Å": {"Sc–Ir": 2.91, "Y–Ir": 2.91, "Y–Pd": 2.91}, "neighbours": {"Y": "4 Ir at 2.91 Å, 4 Pd at 2.91 Å and 6 Sc at 3.35 Å", "Sc": "4 Ir at 2.91 Å, 4 Pd at 2.91 Å and 6 Y at 3.35 Å", "Ir": "4 Sc at 2.91 Å, 4 Y at 2.91 Å and 6 Pd at 3.35 Å", "Pd": "4 Y at 2.91 Å, 4 Sc at 2.91 Å and 6 Ir at 3.35 Å"}, "lowest_mixture_of_other_formulas": [{"formula": "ScIr", "space_group": "Pm-3m", "share_of_atoms": 0.5, "formation_energy_eV_per_atom": -1.122, "structure_is_from": "the Materials Project"}, {"formula": "YPd", "space_group": "Cmcm", "share_of_atoms": 0.5, "formation_energy_eV_per_atom": -0.921, "structure_is_from": "the Materials Project"}], "energy_above_that_mixture_meV_per_atom": 79}, "structure": {"cell": {"a": 6.71}, "sites": [["Y", "4a", 0, 0, 0], ["Sc", "4b", 0.5, 0.5, 0.5], ["Ir", "4c", 0.25, 0.25, 0.25], ["Pd", "4d", 0.75, 0.75, 0.75]], "relaxed_in": "r²SCAN", "before_relaxation": {"source": "a calculated one from the Alexandria database", "space_group": "F-43m", "cell": {"a": 6.751}, "sites": [["Y", "4a", 0, 0, 0], ["Sc", "4b", 0.5, 0.5, 0.5], ["Ir", "4c", 0.25, 0.25, 0.25], ["Pd", "4d", 0.75, 0.75, 0.75]]}}, "notes_on_the_results": {"notes": ["The formation energy is relative to hcp Y (ferromagnetic in r²SCAN, unlike the real metal; the moments lower that metal by about 40 meV per Y atom), hcp Sc (ferromagnetic in r²SCAN, unlike the real metal; the moments lower that metal by about 40 meV per Sc atom), fcc Ir and fcc Pd (ferromagnetic in r²SCAN, unlike the real metal; the moments lower that metal by about 10 meV per Pd atom).", "No lower state came from starting with parallel or opposed spins."]}, "run_times": {"relaxation_and_ground_state": ["The learned potential PET-MAD, first guess at the structure, which DFT may not use (4 atoms): 19 s on 4 vCPUs (AMD EPYC).", "Our DFT code, r²SCAN single point, 8 runs: from 5 s (4 atoms, 432 k-points, light settings) to 21 s (8 atoms, 256 k-points, spin-polarised, light settings) on 4 vCPUs (Intel Xeon), summing to 71 s.", "Our DFT code, r²SCAN relaxation, 2 runs (4 atoms): 7 s (8×8×8 k-mesh, 3 steps) and 15 s (14×14×14 k-mesh, 4 steps) on 4 vCPUs (Intel Xeon).", "Our DFT code, r²SCAN single point with band energies (4 atoms, 9×9×9 k-mesh, bands at 108 k-points): 11 s on 4 vCPUs (Intel Xeon).", "Our DFT code, r²SCAN single point with density of states (4 atoms, 12×12×12 k-mesh): 14 s on 4 vCPUs (Intel Xeon).", "Our DFT code, r²SCAN+SOC single point with density of states (4 atoms, 12×12×12 k-mesh): 15 s on 16 vCPUs (Intel Xeon).", "Together these used 13 vCPU-minutes."]}}